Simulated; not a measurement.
{"material": "amorphous Ga₅₀Ta₅₀ oxide", "family": "optical oxide films and glasses", "design": {"base": "Ta", "second": "Ga", "second_percent": 50, "third": null, "third_percent": 0, "fourth": null, "fourth_percent": 0}, "nominal_atomic_percent": {"Ga": 16.67, "O": 66.67, "Ta": 16.67}, "method": "One cell of this glass, which learned potentials quenched from the melt and DFT then relaxed. One cell's values scatter about the glass's. Springs kept the hot anions from pairing. So fast a quench leaves more disorder than a real glass has, and the composition may really crystallise or unmix. VASP then calculated the cells in r²SCAN+rVV10 at one k-point, without spin. A cell counts as relaxed if no force is over 0.15 eV/Å. A learned potential proposes how the ions follow a strain or a field, and directions in which it slides are pinned. That can leave one cell's modulus a fifth too high. The moduli are Voigt's averages, an upper bound. Neighbours are counted within 1.32 times the cation's usual distance to its three nearest anions, and their means are over the cations. The mean bond length averages each kind of bond's median. The formation energy is from the elements' crystals and molecules, whose runs had their own cutoff and k-meshes, with no correction. The electrons' responses are plain r²SCAN's. The spectrum is of independent electrons on a finer mesh, with the empty bands raised by HSE06's shift. Tauc's line is fitted where α is 30,000 to 200,000 per cm, and no gap is given where it ends well below the cells' lowest transitions. The index is at 633 nm, from ε∞ in a finite field, with that spectrum's dispersion.", "check_against_measurements": {"summary": "Against measurements on dense films and bulk glasses of oxides and oxynitrides, this method's mean error, and its root-mean-square error in a change, were: density 1% low and 5% (45 cases); Young's modulus 18% low and 21% (29 cases); index 1% high and 3% (34 cases); dielectric constant κ 3% low and 37% (76 cases); Tauc gap 13% low and 23% (31 cases, and 1 with no value). Over amorphous materials of all sorts, they were 1% high and 2% for 50 bond lengths, and 1% high and 13% for 53 coordination numbers. No formation energy or thermal conductivity was compared.", "properties": {"density": {"bar": "met", "least_change_taken_as_resolved": "12%"}, "Young's modulus": {"bar": "missed, with an error in a change of 21% (23% among films), against a bar of 11% and 64% for predicting no change", "least_change_taken_as_resolved": "26%"}, "refractive index": {"bar": "missed, with an error in a change of 4.1% among films, against a bar of 3.5% and 19% for predicting no change", "least_change_taken_as_resolved": "7%"}, "dielectric constant κ": {"bar": "missed, with an error in a change of 37% (45% among films), against a bar of 15% and 90% for predicting no change", "least_change_taken_as_resolved": "57%"}, "Tauc gap": {"bar": "missed, with an error in a change of 23%, against a bar of 9% and 39% for predicting no change", "least_change_taken_as_resolved": "26%"}, "mean bond length": {"bar": "missed, with an error in a change of 2.7% among films, against a bar of 2% and 22% for predicting no change", "least_change_taken_as_resolved": "4%"}, "mean coordination number": {"bar": "missed, with an error in a change of 13% (15% among films), against a bar of 10% and 69% for predicting no change", "least_change_taken_as_resolved": "17%"}}}, "atoms_in_the_cell": {"Ga": 17, "O": 68, "Ta": 17}, "density_g_per_cm3": 6.744, "youngs_modulus_gpa": 97.092, "mean_coordination": 5.088, "mean_bond_length_angstrom": 1.932, "formation_energy_ev_per_atom": -2.579, "bulk_modulus_gpa": 80.01, "shear_modulus_gpa": 37.408, "failures": [], "structure_from_the_learned_potential": {"cubic_cell_side_angstrom": 11.038, "positions_angstrom": {"Ga": [[0.895, 6.693, 4.095], [1.632, 2.314, 5.906], [8.168, 10.004, 2.932], [4.131, 3.197, 3.479], [7.524, 3.193, 3.833], [9.146, 10.323, 10.904], [10.038, 6.679, 9.772], [8.706, 9.271, 8.052], [8.636, 2.662, 6.634], [6.425, 10.518, 10.182], [5.417, 3.981, 0.516], [7.525, 8.205, 5.426], [2.105, 10.63, 5.808], [4.017, 6.313, 2.96], [9.972, 7.765, 1.636], [3.607, 1.148, 1.332], [10.54, 9.353, 4.414]], "O": [[5.538, 6.863, 3.742], [4.499, 2.802, 1.545], [4.085, 4.667, 10.46], [5.207, 6.939, 9.302], [3.295, 9.941, 4.449], [9.663, 10.788, 3.785], [8.536, 6.71, 1.556], [4.745, 4.742, 6.606], [10.714, 7.887, 3.319], [7.805, 8.246, 3.593], [4.104, 1.998, 7.919], [9.716, 0.864, 10.154], [7.805, 5.031, 3.767], [5.407, 10.707, 8.616], [1.527, 4.06, 0.455], [9.689, 3.853, 1.355], [7.236, 9.397, 6.993], [9.097, 4.231, 7.715], [9.984, 1.847, 7.656], [1.807, 9.121, 0.943], [9.133, 9.453, 1.443], [5.186, 0.609, 5.736], [10.962, 7.499, 0.077], [5.74, 3.11, 4.502], [3.401, 9.222, 9.794], [3.974, 1.333, 3.335], [2.526, 7.439, 3.64], [7.033, 6.702, 6.409], [6.805, 2.585, 7.029], [3.223, 4.728, 3.149], [9.434, 8.447, 5.737], [3.425, 10.201, 7.175], [9.344, 3.226, 10.038], [6.395, 4.877, 8.493], [10.739, 9.725, 10.016], [5.81, 9.32, 4.975], [3.938, 0.855, 10.553], [7.55, 2.596, 2.104], [6.97, 3.382, 10.705], [0.525, 3.598, 6.512], [0.413, 5.58, 2.784], [7.478, 0.596, 0.191], [1.759, 1.06, 1.646], [5.942, 5.455, 1.511], [8.782, 2.497, 4.888], [2.453, 6.958, 10.295], [7.976, 9.577, 9.669], [2.11, 4.251, 8.456], [9.966, 1.239, 1.637], [1.687, 10.773, 9.415], [5.715, 9.122, 0.08], [3.872, 7.562, 1.516], [1.179, 8.081, 8.335], [1.715, 0.896, 7.236], [0.805, 2.224, 9.296], [6.68, 11.006, 3.072], [9.584, 7.586, 8.189], [0.125, 5.307, 9.35], [0.886, 9.231, 5.701], [4.107, 10.281, 2.084], [8.376, 6.029, 10.062], [3.32, 2.799, 5.369], [0.544, 2.762, 3.306], [1.153, 0.899, 4.763], [10.242, 10.177, 7.564], [0.547, 6.52, 5.869], [1.056, 10.034, 3.121], [4.745, 7.963, 7.012]], "Ta": [[2.69, 9.121, 2.628], [0.349, 3.999, 1.934], [2.328, 5.039, 10.075], [4.409, 7.901, 10.676], [5.039, 2.812, 6.412], [10.974, 0.516, 8.777], [7.984, 4.413, 9.344], [7.112, 6.343, 2.728], [5.02, 10.903, 3.929], [0.369, 0.86, 2.874], [1.412, 8.836, 10.15], [8.592, 2.233, 0.607], [5.577, 6.227, 7.432], [3.462, 0.427, 8.782], [5.284, 9.748, 6.775], [0.003, 7.971, 6.894], [0.03, 3.618, 8.314]]}}, "structure_relaxed_by_dft": {"cubic_cell_side_angstrom": 10.962, "positions_angstrom": {"Ga": [[1.696, 5.889, 4.321], [1.644, 2.303, 6.041], [8.067, 10.66, 2.262], [4.069, 3.213, 3.572], [7.454, 2.909, 3.643], [9.096, 10.141, 10.682], [9.977, 6.68, 9.702], [8.721, 9.12, 7.605], [8.704, 2.584, 6.508], [6.469, 10.29, 10.069], [5.574, 4.073, 0.427], [6.586, 7.688, 4.907], [1.885, 10.528, 6.117], [4.086, 6.481, 2.977], [10.254, 7.848, 1.554], [3.429, 1.899, 1.158], [9.547, 8.683, 4.214]], "O": [[5.807, 6.575, 3.582], [4.409, 3.423, 1.687], [4.138, 4.577, 10.278], [5.275, 7.018, 9.136], [2.873, 10.324, 4.537], [9.08, 10.427, 3.95], [9.13, 6.431, 1.651], [4.658, 4.547, 6.503], [0.062, 8.174, 3.189], [7.99, 7.773, 3.686], [4.185, 1.946, 7.876], [9.64, 0.945, 10.255], [7.996, 4.679, 3.681], [5.375, 10.597, 8.599], [1.43, 4.763, 0.472], [9.781, 3.536, 1.244], [7.047, 9.289, 6.804], [9.008, 4.262, 7.447], [9.972, 1.907, 7.675], [1.691, 9.012, 1.172], [9.012, 9.282, 1.343], [5.107, 0.459, 5.643], [0.094, 7.502, 10.912], [5.739, 2.933, 4.435], [3.503, 9.348, 10.038], [3.897, 1.344, 2.918], [2.606, 7.442, 3.685], [6.861, 6.506, 6.315], [6.877, 2.496, 6.904], [3.302, 4.947, 3.759], [9.506, 8.21, 5.941], [3.371, 10.078, 7.308], [9.327, 3.331, 9.809], [6.205, 4.79, 8.465], [10.769, 9.781, 9.993], [5.384, 9.098, 4.762], [3.984, 1.15, 10.563], [7.256, 2.66, 1.851], [6.974, 3.215, 10.41], [0.497, 3.622, 6.423], [0.601, 5.254, 3.043], [7.474, 0.357, 0.333], [1.709, 2.352, 1.407], [6.518, 5.456, 1.164], [8.756, 2.079, 4.732], [2.606, 7.054, 10.026], [8.005, 9.547, 9.316], [2.102, 4.175, 8.367], [9.315, 1.124, 2.013], [1.757, 10.828, 9.59], [5.902, 8.95, 0.215], [4.14, 6.827, 1.215], [1.328, 8.327, 8.282], [1.798, 0.961, 7.459], [0.764, 2.313, 9.391], [6.41, 10.87, 2.931], [9.747, 7.615, 8.161], [0.178, 5.411, 9.113], [0.995, 9.027, 5.545], [3.811, 9.571, 2.457], [8.296, 6.018, 9.88], [3.289, 2.57, 5.273], [0.18, 2.664, 3.468], [0.602, 0.882, 5.322], [10.192, 10.322, 7.538], [1.013, 6.3, 5.966], [0.733, 10.752, 2.966], [4.595, 7.803, 6.773]], "Ta": [[1.943, 9.246, 3.087], [0.543, 3.762, 1.903], [2.414, 5.139, 9.928], [4.535, 7.812, 10.646], [5.08, 2.65, 6.358], [10.957, 0.561, 8.829], [7.928, 4.429, 9.057], [7.559, 6.058, 2.572], [4.718, 10.726, 3.677], [10.436, 0.966, 3.762], [1.544, 8.866, 10.182], [8.549, 2.283, 0.443], [5.382, 6.119, 7.346], [3.509, 0.435, 8.867], [5.2, 9.682, 6.671], [0.292, 7.795, 6.803], [0.073, 3.665, 8.285]]}}, "run_times": ["melt and quench on the learned potential PET-MAD-S 1.6 (with VASP's single points, to correct its pressure), 6 runs (102 atoms): 1,919 to 5,560 s each on 16 vCPUs (AMD EPYC, Intel Xeon).", "r²SCAN+rVV10 relaxation in VASP, 6 runs (102 atoms): 874 to 6,448 s each on 16 vCPUs (AMD EPYC).", "r²SCAN response to a field in VASP, 4 runs (102 atoms): 1,883 to 3,281 s each on 16 vCPUs (AMD EPYC, Intel Xeon).", "r²SCAN+rVV10 force constants in VASP, 4 runs (102 atoms): 1,304 to 1,575 s each on 16 vCPUs (AMD EPYC).", "r²SCAN+rVV10 elastic constants in VASP, 6 runs (102 atoms): 1,629 to 7,271 s each on 16 vCPUs (AMD EPYC, Intel Xeon).", "HSE06 levels in VASP, 4 runs (102 atoms): 290 to 592 s each on 16 vCPUs (AMD EPYC, Intel Xeon).", "r²SCAN optical spectrum in VASP, 4 runs (102 atoms): 1,300 to 3,139 s each on 16 vCPUs (AMD EPYC)."]}